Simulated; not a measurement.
{"film": "borophosphosilicate glass with three B and two P to 14 Si", "guest": "Os", "charge": "0", "method": "Plane-wave PAW DFT in our DFT code, at Γ, in fixed periodic cells with one added atom of the guest. Many starts were proposed by a learned potential, and r²SCAN found every structure here, with a cutoff of 330 eV, coarse grids and a held total spin. Energies are single points at those structures, with a free spin and the program's search for lower electronic states, in r²SCAN, r²SCAN+rVV10 and PBEsol at 570 eV, and in HSE06 and DD-PBE0 at 510 eV. (The cutoffs are smooth, and the program's warnings quote their upper ends, 10% higher.) Another method may prefer another site, spin or path than r²SCAN's. DD-PBE0 is PBE0 with 1/ε∞ of exact exchange, here 0.46. A full shell with a wide gap was tested for a magnetic state only in r²SCAN. There is no spin–orbit coupling, and no thermal or zero-point term. A cell's highest filled and lowest empty Kohn–Sham levels are given where they lie at the guest, shifted for its images, which can put them outside the gap.", "cells": "The film is modelled by 5 periodic cells, with no surface, which were chosen from 12 for a low energy and a wide gap. Each was built from chosen groups, with no dangling bond, by Wooten, Winer and Weaire's bond switching on our own rough springs, at a chosen 2.18 g/cm³, so its chemistry is assumed, and a deposited film has more defects. The learned potential PET-MAD-S 1.6 then relaxed each, with or without a brief anneal, and kept whichever of 40 or more local disturbances lowered it, and r²SCAN+rVV10 relaxed it to zero stress. This record uses 2 of them.", "check_against_measurements": "This film and charge haven't been checked. In the method's main check, which it missed, singly charged ions' barriers in SiO₂ and As₂Se₃ were about a quarter too low. Six looser comparisons were from 56% too low to 31% too high, and four disputed or doubtful measurements were missed by factors of 2 to 9.", "known_errors": "Cells' barriers scatter by a median 21% of their mean. A missed chain leaves a barrier too high, and a missed site too low. Searched twice as hard from another seed, 11 barriers under 2.8 eV moved by a mean of 7% (37% at worst). Higher ones are usually too high: 11 moved by a mean of 12% (39% at worst), mostly downwards. The RPA, at r²SCAN's structures, differed from 113 full shells' barriers by a mean of 4%, and VASP's r²SCAN from 14 barriers by 1%. In cells four times as large, 9 barriers at charge +1 moved by a mean of 1.4%, and 3 other saddles weren't found again. Real films have rarer and deeper traps, and other defects, than a few small cells do.", "film_alone": {"atoms_in_a_cell": {"Si": 28, "B": 6, "P": 4, "O": 75}, "density_g_per_cm3": 2.26, "r²SCAN_permittivity_at_Γ_as_a_median_of_three_cells": {"static": 3.95, "optical": 2.19}, "gap_at_Γ_eV": {"r²SCAN": 5.89, "r²SCAN+rVV10": 5.76, "PBEsol": 5.25, "HSE06": 7.01, "DD-PBE0": 9.91}}, "definitions": "A cell's barrier is the highest top on the lowest chain of hops found that takes the guest from its lowest site to a site at least 10 Å away, and counts from the lowest site. The search, in r²SCAN, pulled the guest from the low sites in many directions, ran elastic bands between some of them, converged the saddles that mattered, and relaxed to both sides of each. The other methods were run only at the first site and r²SCAN's one or two highest tops, so they can miss their own highest. It's that atom's own barrier, with no field and no other defect. The charge is the whole cell's, and the barrier has no correction for its images. The film's strain energy is that of its atoms as they stand, with the guest taken away, over the untouched film. Its lasting change compares the last site with the first, each emptied and relaxed. Two of the film's atoms count as bonded up to 0.33 Å over their covalent radii's sum, unless both are Si, Ge, B or P and they share two or more N, O or C neighbours. A bond is listed as broken or made only if their distance also changes by over 0.5 Å, and a metal's contacts with metals, Si or Ge aren't listed.", "this_charge's_mean_energy_over_the_stablest_at_mid-gap_eV": {"r²SCAN": 0.0, "HSE06": 0.0}, "mean_barrier_eV": {"r²SCAN": 3.1, "r²SCAN+rVV10": 3.05, "PBEsol": 2.71, "HSE06": 3.13, "DD-PBE0": 3.42}, "methods_spread_percent_of_r²SCAN's": 23, "methods_agree_on_the_cells'_order": true, "rates": {"about": "log₁₀ of the rate a second of such a move, from each method's mean barrier, with an assumed prefactor of 10¹³ a second, no field, and the film and the charge unchanged. An error of 0.2 eV is 1.5 powers of ten at 400 °C.", "100 °C": {"r²SCAN": -28.9, "r²SCAN+rVV10": -28.2, "PBEsol": -23.6, "HSE06": -29.3, "DD-PBE0": -33.2, "r²SCAN's_slowest_and_fastest_cells": [-37.3, -20.5]}, "400 °C": {"r²SCAN": -10.2, "r²SCAN+rVV10": -9.8, "PBEsol": -7.3, "HSE06": -10.4, "DD-PBE0": -12.6, "r²SCAN's_slowest_and_fastest_cells": [-14.9, -5.6]}}, "by_cell": {"cell 1": {"search": "5 paths that a learned potential proposed, 166 pulls (32 of them drawing together atoms of the film that had lost a bond) and 17 bands met 175 sites and 29 converged saddles, in 14,090 force calls, of which the last 8,131 gained little or nothing.", "barrier_eV": {"r²SCAN+rVV10": 3.67, "PBEsol": 3.32, "HSE06": 3.88, "DD-PBE0": 4.16}, "r²SCAN": {"lowest_site": {"film's_bonds_changed": {"broken": {"Si–O": 1}}, "neighbours_Å": "O 1.94, O 2.12, Si 2.23, O 2.61", "guest's_Bader_charge_e": 0.09, "cell's_moment_μB": 2.0, "guest's_Hirshfeld_moment_μB": 1.75, "highest_filled_level": {"over_the_film's_valence_edge_eV": 3.05, "share_on_the_guest": 0.67}, "lowest_empty_level": {"over_the_film's_valence_edge_eV": 4.62, "share_on_the_guest": 0.75}, "film's_strain_energy_eV": 6.28, "atoms_within_3.6_Å_of_the_guest_xyz": "O -1.07 -1.11 1.17; O 0.80 1.70 -0.97; Si 0.47 -1.17 -1.84; O 1.76 -1.33 1.39; Si -1.25 -2.69 1.14; O 1.98 -1.81 -1.80; O 0.50 -0.27 -3.25; P 0.29 2.83 -1.80; O -0.47 -2.48 -2.24; O -2.98 1.59 -0.36; O -3.33 -1.07 -0.67; P 1.59 -2.76 1.64; O 0.25 -3.41 1.14"}, "highest_top": {"distance_from_the_lowest_site_Å": 5.9, "film's_bonds_changed_since_then": {"broken": {"Si–O": 1}, "made": {"Si–O": 1}}, "neighbours_Å": "O 1.94, Si 2.21, O 2.31, O 2.48", "guest's_Bader_charge_e": -0.03, "cell's_moment_μB": 2.0, "guest's_Hirshfeld_moment_μB": 1.68, "highest_filled_level": {"over_the_film's_valence_edge_eV": 2.81, "share_on_the_guest": 0.67}, "lowest_empty_level": {"over_the_film's_valence_edge_eV": 4.35, "share_on_the_guest": 0.75}, "film's_strain_energy_eV": 7.11, "atoms_within_3.6_Å_of_the_guest_xyz": "O -1.88 0.45 -0.21; Si -0.29 -2.12 -0.55; O 0.74 -0.72 2.07; O -0.20 2.24 -1.05; Si -1.65 2.03 -0.32; O 2.53 -0.15 -1.05; O 0.74 -2.16 -1.88; O 0.15 -3.00 0.82; O 0.58 1.92 2.38; Si 1.38 0.58 2.79; Si 2.22 -1.53 -1.91; Si 0.66 -2.37 2.21; O -1.59 2.77 1.14; O -1.53 -2.96 -1.17"}, "hops": [{"top_eV": 1.75, "top_is": "the highest point of a pull or a band, as no saddle converged", "neighbours_at_the_top_Å": "O 2.00, O 2.05, Si 2.55, Si 2.88", "next_site_eV": 0.03, "neighbours_there_Å": "O 1.94, O 2.07, Si 2.21", "guest_moves_Å": 3.2, "film's_largest_move_Å": 1.6}, {"neighbours_at_the_top_Å": "O 1.94, Si 2.21, O 2.31, O 2.48", "next_site_eV": 2.73, "neighbours_there_Å": "O 1.97, O 2.08, O 2.33, Si 2.34, Si 2.37, O 2.65", "guest_moves_Å": 3.7, "film's_largest_move_Å": 1.9, "lesser_sites_passed": 1}, {"top_eV": 3.55, "top_is": "the highest point of a pull or a band, as no saddle converged", "neighbours_at_the_top_Å": "O 2.03, O 2.05, Si 2.27, O 2.32, Si 2.42, O 2.65", "next_site_eV": 1.72, "neighbours_there_Å": "O 1.93, O 2.17, Si 2.25, O 2.39", "guest_moves_Å": 1.8, "film's_largest_move_Å": 1.2}, {"top_eV": 2.36, "neighbours_at_the_top_Å": "O 1.88, Si 2.24, O 2.60", "next_site_eV": 1.11, "neighbours_there_Å": "O 1.90, O 2.13, Si 2.27, O 2.34", "guest_moves_Å": 2.3, "film's_largest_move_Å": 1.2, "lesser_sites_passed": 1}, {"top_eV": 1.54, "neighbours_at_the_top_Å": "O 1.90, Si 2.27, O 2.30, O 2.41, O 2.48", "next_site_eV": 1.2, "neighbours_there_Å": "O 1.89, O 2.06, O 2.26, B 2.28, Si 2.33", "guest_moves_Å": 1.1, "film's_largest_move_Å": 0.7}], "film's_bonds_changed_at_the_end": {"broken": {"Si–O": 1}, "made": {"Si–O": 1}}, "lasting_change_in_the_film_eV": 0.0}}, "cell 2": {"search": "12 paths that a learned potential proposed, 459 pulls (73 of them drawing together atoms of the film that had lost a bond) and 28 bands met 229 sites and 70 converged saddles, in 29,824 force calls, of which the last 4,167 gained little or nothing.", "barrier_eV": {"r²SCAN": 2.48, "r²SCAN+rVV10": 2.43, "PBEsol": 2.1, "HSE06": 2.38, "DD-PBE0": 2.69}, "r²SCAN": {"lowest_site": {"film's_bonds_changed": {"broken": {"P–O": 1}, "made": {"Si–O": 1}}, "neighbours_Å": "O 1.82, O 2.00, P 2.13, O 2.24", "guest's_Bader_charge_e": 0.93, "cell's_moment_μB": 0.0, "guest's_Hirshfeld_moment_μB": 0.01, "highest_filled_level": {"over_the_film's_valence_edge_eV": 2.39, "share_on_the_guest": 0.54}, "lowest_empty_level": {"over_the_film's_valence_edge_eV": 3.96, "share_on_the_guest": 0.67}, "film's_strain_energy_eV": 7.54, "atoms_within_3.6_Å_of_the_guest_xyz": "O -1.26 1.11 0.72; O 0.37 -1.68 -1.03; P 0.93 1.40 -1.31; O -1.39 -1.21 1.27; Si -2.56 0.11 1.44; O 2.00 0.76 -2.36; O -0.07 2.18 -2.32; O 1.79 2.68 -0.89; P 0.72 -2.33 -2.33; O -2.44 0.87 -2.18; Si -1.81 -2.77 0.97"}, "highest_top": {"distance_from_the_lowest_site_Å": 5.2, "film's_bonds_changed_since_then": {"broken": {"Si–O": 2}, "made": {"P–O": 1}}, "neighbours_Å": "O 2.04, O 2.18, O 2.23, Si 2.31, O 2.33", "guest's_Bader_charge_e": 0.09, "cell's_moment_μB": 0, "highest_filled_level": {"over_the_film's_valence_edge_eV": 3.13, "share_on_the_guest": 0.74}, "lowest_empty_level": {"over_the_film's_valence_edge_eV": 5.42, "share_on_the_guest": 0.38}, "film's_strain_energy_eV": 6.22, "atoms_within_3.6_Å_of_the_guest_xyz": "O -1.77 0.64 -0.79; O 1.19 1.82 0.16; O 1.85 -1.12 0.56; Si -1.42 1.17 1.40; O -0.72 -2.19 -0.31; Si 1.45 -0.74 2.15; P 1.11 2.01 1.66; O 1.12 -1.92 -1.92; Si 2.39 -1.49 -0.95; O 1.14 0.61 -2.81; O 0.12 -1.38 2.81; O -0.31 2.14 2.26; P -0.13 -2.78 -1.54; O 1.87 0.87 2.44; Si -1.87 1.85 -1.83; O -2.11 0.22 2.55; O 3.04 -0.22 -1.68; O -2.48 2.39 1.04"}, "hops": [{"top_eV": 1.67, "neighbours_at_the_top_Å": "O 1.75, P 2.11", "next_site_eV": 1.37, "neighbours_there_Å": "O 1.74, P 2.12, O 2.34, O 2.47", "guest_moves_Å": 2.5, "film's_largest_move_Å": 1.4, "lesser_sites_passed": 1}, {"top_eV": 2.07, "neighbours_at_the_top_Å": "O 1.73, P 2.09, O 2.19, O 2.58", "next_site_eV": 1.78, "neighbours_there_Å": "O 1.89, O 1.91, P 2.27, Si 2.28, O 2.53", "guest_moves_Å": 2.3, "film's_largest_move_Å": 2.3, "lesser_sites_passed": 4}, {"top_eV": 2.48, "neighbours_at_the_top_Å": "O 2.04, O 2.18, O 2.23, Si 2.31, O 2.33", "next_site_eV": 1.99, "neighbours_there_Å": "O 1.89, O 1.91, P 2.27, Si 2.30", "guest_moves_Å": 3.1, "film's_largest_move_Å": 1.7, "lesser_sites_passed": 7}, {"top_eV": 2.18, "neighbours_at_the_top_Å": "O 1.84, P 2.11, O 2.15", "next_site_eV": 1.36, "neighbours_there_Å": "O 1.71, P 2.11, O 2.44", "guest_moves_Å": 2.1, "film's_largest_move_Å": 1.6, "lesser_sites_passed": 3}, {"top_eV": 2.0, "neighbours_at_the_top_Å": "O 1.69, P 2.08, O 2.68", "next_site_eV": 1.07, "neighbours_there_Å": "O 1.72, P 2.10, O 2.29, O 2.64", "guest_moves_Å": 2.9, "film's_largest_move_Å": 3.0, "lesser_sites_passed": 1}, {"top_eV": 2.31, "neighbours_at_the_top_Å": "O 1.83, P 2.12, O 2.21, O 2.25, Si 2.54", "next_site_eV": 1.82, "neighbours_there_Å": "O 2.07, O 2.15, O 2.20, Si 2.28, O 2.29, P 2.31", "guest_moves_Å": 1.1, "film's_largest_move_Å": 1.3}], "film's_bonds_changed_at_the_end": {"broken": {"Si–O": 1}, "made": {"P–O": 1}}, "lasting_change_in_the_film_eV": 0.0}}}, "run_times": ["further relaxations at one charge, in r²SCAN at the searches' cutoff, in our DFT code, 2 runs (114 atoms): 193 to 278 s each on one H100.", "a stretch of the search for hops, in r²SCAN at the searches' cutoff, in our DFT code, 5 runs (114 atoms): 442 to 2,263 s each on one H100.", "searches for saddles and their ends with a learned potential, and not DFT, 4 runs (114 atoms): 534 to 685 s each on one shared H100.", "saddles from proposed paths, in r²SCAN at the searches' cutoff, in our DFT code, 2 runs (114 atoms): 483 to 546 s each on one H100.", "bands that could complete a lower chain, in r²SCAN at the searches' cutoff, in our DFT code, 3 runs (114 atoms): 40 to 207 s each on one H100.", "single points in r²SCAN, with the search for lower states, in our DFT code, 7 runs (113 to 114 atoms): 119 to 1,941 s each on 8 vCPUs (AMD EPYC 9755).", "single points in r²SCAN, then r²SCAN+rVV10, then PBEsol, with the search for lower states, in our DFT code, 6 runs (114 atoms): 283 to 644 s each on 8 vCPUs (AMD EPYC 9755).", "single points in HSE06, then DD-PBE0, with the search for lower states, in our DFT code, 6 runs (114 atoms): 38 to 75 s each on one H100.", "relaxations of the film with the guest taken out, in r²SCAN at the searches' cutoff, in our DFT code, 2 runs (113 atoms): 578 to 739 s each on 4 vCPUs (AMD EPYC 9755)."]}